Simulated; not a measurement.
{"material": "amorphous SiO₂/largely crystalline HfO₂ with an oxide layer of 50% Al and 50% Sn", "family": "dipole layers between amorphous silica and largely crystalline hafnia", "design": {"dopant": "Al", "codopant": "Sn", "share": 50}, "added_cations_1e14_per_cm2": {"Al": 3.63, "Sn": 3.63}, "method": "Learned potentials made this structure. NEP89 quenched the two films, and PET-MAD relaxed them, and then, with every mass set to 25 u, melted the middle of the stack at 5000 K, held it at 3200 K for 4.5 ps, cooled it to 1400 K in 9 ps and then to 100 K, and relaxed it. r²SCAN in our DFT code at 500 eV (PAW, Γ point, dipole correction) then relaxed it for up to 12 steps, towards 0.12 eV/Å. Atoms tagged 0 stayed where the potentials put them, and those tagged 2 moved as one body. The undoped stacks' and crystalline oxides' values were calculated beforehand in our DFT code, with the same PAW files. A threshold shift is the vacuum step of a blank, which is the same stack with a layer of HfO₂, less this stack's.", "check_against_measurements": {"summary": "This method missed its check against measured shifts twice. At first, against the stack with no layer, only three of La, Al, Y, Mg and Sc had the right sign, where four were asked. The blank was brought in after that, and Ti, Ta, Sr and three lanthanides were tried, the last with Y standing in for them in the melt. Differences between layers were then 0.32 V off (root mean square), where 0.25 was allowed and predicting no change gives 0.44. Against the blank, ten of the 11 shifts were too negative, and two of the three measured as positive weren't reproduced. The most negative shift was about twice the largest reported for it, and for the four new elements with negative measured shifts, differences were no better than predicting none. So the check supports a large change's direction, and not its size. Most measured doses are unknown, and two values are inferred from abstracts. The other elements, and the gap, thickness and energy, are unchecked.", "properties": {"threshold shift": {"bar": "missed, with differences between layers 0.32 V off, where 0.25 was allowed and predicting no change gives 0.44, and two of three measured positive shifts not reproduced", "least_change_taken_as_resolved": "0.75 V"}}}, "limits": "There is no silicon channel, gate metal or fixed charge, and the layer was put at the interface by hand. The potentials have no explicit long-range electrostatics. PET-MAD's energies favour large dipoles more than r²SCAN's do, so it probably exaggerates differences between layers. The slab's free faces can set its gap. The melt's height is fixed by an assumed volume for each oxide, which the added thickness mostly repeats.", "zero_of_the_shifts": "The blank only adds HfO₂ to HfO₂, which should shift nothing, yet its vacuum step lies 0.26 ± 0.05 V from that of the stack with no layer, for an unknown cause. So the zero of these shifts is unsure by about that much, and those from the blank were mostly more negative than the measured ones.", "cells": 118, "threshold_shift_V": {"mean": 0.034, "standard_error": 0.079}, "added_thickness_angstrom": {"mean": 2.37, "standard_error": 0.026}, "slab_gap_r2SCAN_plus_HSE06_opening_eV": {"mean": 3.8, "standard_error": 0.104}, "energy_per_cation_from_crystalline_oxide_eV": {"mean": 0.635, "standard_error": 0.034}, "single_cells_shifts_V": [0.71, 1.37, 0.57, -0.45, 1.27, 1.11, 1.09, -0.91, -0.9, 0.42, -0.45, 0.34, -0.24, -0.34, 0.0, -1.07, -0.88, 0.65, 1.67, -0.26, -0.11, -0.15, 0.18, 0.92, 1.5, 0.09, -0.98, 0.29, -0.33, -0.04, -0.62, -0.29, 0.06, -0.29, -0.39, 1.61, -0.71, -1.21, 0.46, 0.65, 1.33, -0.02, 0.94, -0.06, -0.94, 0.43, 0.06, 0.94, 0.17, 0.61, 0.73, -0.44, 0.27, 0.43, -0.71, -0.69, 0.85, 1.05, 0.13, -0.41, 0.24, -2.22, 1.93, 1.26, -0.49, -0.9, -0.35, -0.11, 0.44, 0.57, -0.93, 1.18, -1.4, 0.08, 0.89, 0.42, 0.31, -0.7, 1.25, -1.11, -1.21, 0.41, 0.08, -0.17, 1.57, -0.7, 1.85, -1.11, -0.43, -1.1, -0.48, 0.04, -0.67, 1.32, -1.12, -0.07, 1.28, 0.05, 0.62, 0.42, -0.93, -0.77, -0.93, 0.39, -1.87, -0.58, -1.34, 0.13, -0.63, 0.02, 0.96, -0.35, 1.55, -0.99, 0.33, -0.96, 0.62, -0.5], "report": "Means over 118 cells, each ± its standard error. Learned potentials melted, quenched and relaxed them, and r²SCAN relaxed their middles further.\nLeft out: 10 because the gap was under 0.2 eV.\nThreshold shift from the blank: +0.03 ± 0.08 V. Single cells scatter by 0.85 V, with quartiles of −0.63, +0.03 and +0.61 V.\nThat is a dipole of +0.01 ± 0.03 D for each added cation, counted positive where the hafnia's side is positive.\nFrom the stack with no layer, the shift would be +0.30 ± 0.08 V. The check against measurements didn't settle which zero is better.\nFormal ionic charges on the same atoms, with no electronic screening, would give −1.28 ± 0.47 V from the blank.\nIn 4 of the cells, HSE06 at fixed atoms moves the shift by +0.02 ± 0.02 V. That isn't included.\nMeasured with Al alone, in other stacks: +40 mV for each 10¹⁴/cm² (Suarez-Segovia et al., IEEE Electron Device Letters), and +0.12 V for 0.56 nm of its oxide (Zheng et al., IEEE Transactions on Electron Devices, 2022).\nNo measured shift was compared for Sn.\nAl: effective coordination number 4.1, with Al–O bonds of 1.79 Å. Of its oxygens, 34% also bind Si and 58% Hf. Its depths have a standard deviation of 1.9 Å.\nSn: effective coordination number 4.8, with Sn–O bonds of 2.02 Å. Of its oxygens, 34% also bind Si and 56% Hf. Its depths have a standard deviation of 1.9 Å.\nAgainst the stack with no layer, Si–O–Si bridges change by −2.1 ± 0.2 a cell, and oxygens on just one Si by +4.2 ± 0.4. Against the blank, whose HfO₂ itself opens about two bridges, they change by −0.0 ± 0.2 and +0.1 ± 0.4.\nCells with an O–O bond: 3.\nThickness added to the stack with no layer: +2.37 ± 0.03 Å. The melt was held 2.35 Å taller, by an assumed 32.5 Å³ for each added cation with its oxygen, so this thickness mostly repeats an input.\nGap of the whole slab: 3.80 ± 0.10 eV, against 5.08 in the blank. It is r²SCAN's mean of 2.76 eV, plus the 1.04 eV that HSE06 adds in 4 of the cells.\nIn r²SCAN the highest filled state lies 95% on O, with 28% in the two unmelted outer layers. In r²SCAN the lowest empty state lies 57% on O, 32% on Sn, 7% on Hf, with 5% in the two unmelted outer layers. A state's shares are as our DFT code divides it among the atoms, and another division would give other shares.\nEnergy to take in a cation from Al₂O₃ (space group 167, relaxed in r²SCAN in VASP) and SnO₂ (space group 136, relaxed in r²SCAN in VASP): +0.63 ± 0.03 eV. It includes what the fast quench leaves in the glass.\nr²SCAN's root mean square force on the melted atoms was 0.25 eV/Å before it relaxed them. The largest force left in a cell has a median of 0.10 eV/Å, and is at most 2.63.", "run_times": ["melt and quench of 2 cells with the learned potential PET-MAD, 64 runs (166 atoms): 2,218 to 4,771 s each on 4 vCPUs (AMD EPYC, Intel Xeon).", "r²SCAN relaxation in our DFT code, 128 runs (166 atoms): 93 to 1,556 s each on 16 vCPUs (AMD EPYC, Intel Xeon).", "HSE06 single point in our DFT code, 4 runs (166 atoms): 420 to 564 s each on 16 vCPUs (AMD EPYC)."]}